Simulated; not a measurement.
{"formula": "RbKPdS2", "space_group": "Imm2", "property": "spin–orbit splittings at the band edges", "method": {"name": "r²SCAN with spin–orbit coupling", "program": "dft", "known_error": "In our tests on 11 semiconductors with no atom heavier than tellurium, r²SCAN's split-off energies were typically 5% under the measured ones (in Carrier and Wei, arXiv:cond-mat/0403409), while its gaps are usually too narrow, and its spin splittings have had only one test against measurement (Sakano et al., arXiv:1205.3005)."}, "notes": ["The bands, and so the gap, were made self-consistent with spin–orbit coupling, with no atom moved.", "Coordinates of k are in the reciprocal axes of the conventional cell.", "The remaining notes are on the crystal's structure and ground state.", "The gap in r²SCAN+rVV10 is typically 20 to 30% too narrow, by our tests."], "structure": {"cell": {"a": 3.62, "b": 7.207, "c": 9.52}, "sites": [["Rb", "2a", 0, 0, 0], ["K", "2a", 0, 0, 0.382], ["Pd", "2b", 0, 0.5, 0.1892], ["S", "4d", 0, 0.2145, 0.6897]], "relaxed_in": "r²SCAN+rVV10", "starting_structure": "a calculated one from the Open Quantum Materials Database"}, "values": {"r²SCAN_gap_without_the_coupling_eV": 1.33, "r²SCAN_gap_with_the_coupling_eV": 1.32, "valence_top_at": "near k = (0.48, 0, 0.02)", "conduction_bottom_at": "near k = (0.26, 0.51, 0)", "valence_spin_splitting_meV": 14, "conduction_spin_splitting_meV": 4}, "ground_state": {"method": "r²SCAN+rVV10", "program": "dft", "energy_above_hull_meV_per_atom": 7, "magnetic_order": "none"}, "notes_on_the_results": {"notes": ["Without the coupling, neither edge is a threefold level that lies clear of the other bands, so no split-off energy is given.", "Spins at the valence edge: the band's two branches lie 14 meV apart, with their spins along [0 1 0]. The edge is a valley away from the k-points at which time reversal makes them meet, so it has no linear coefficient.", "Spins at the conduction edge: the band's two branches lie 3.9 meV apart. The edge is a valley away from the k-points at which time reversal makes them meet, so it has no linear coefficient."]}, "run_times": {"this_property": ["r²SCAN single point, 2 runs (5 atoms): 6 s (80 k-points) and 10 s (288 k-points) on 4 vCPUs.", "r²SCAN single point with band energies, 3 runs (5 atoms, 80 k-points): from 7 s (bands at 10 k-points) to 14 s (bands at 102 k-points) on 4 vCPUs, summing to 31 s.", "r²SCAN+SOC single point with band energies (5 atoms, 80 k-points, with a search for the band edges over many further k-points): 12 s on 16 vCPUs (AMD EPYC).", "Together these used 6.3 vCPU-minutes."]}}